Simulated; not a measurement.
{"step": "CCHCHCHCCHCHC* → CCHCHCCCHCHC* + H*", "face": "Pt(111)", "about": "Part of a network of reactions for the thermal atomic layer deposition of Pt on itself. The slab was cut from the crystal at rev-vdW-DF2's lattice (a = 3.954 Å), and is 6.8 Å thick, with its lowest 50% of atoms held. In rev-vdW-DF2's tests of this slab with Cl, CO and an adatom, a finer k-mesh than the energies' moved an energy of adsorption by up to 0.02 eV (1.5%), a wider cell (where the site was the same) by 0.03 eV (1.7%), and more held layers by 0.04 eV (2.7%), where the percentages are of those energies' mean size.", "method": "Plane-wave PAW DFT in our DFT code. rev-vdW-DF2 made the structures and vibrations, from starts that learned potentials proposed, and r²SCAN+rVV10, optB88-vdW and RPBE are single points on those structures. optB88-vdW is close kin to rev-vdW-DF2, so their agreement shows little, and RPBE has no dispersion, so it binds large fragments too weakly. A star marks what is adsorbed. Each fragment is alone in its cell on a clean face, where a film that grows is crowded and rough. Energies are electronic, with no zero-point energy unless they say so. The slab is Pt76, with its lowest 38 atoms held, in a cell of 1.29 nm² by 25 Å, with a dipole correction. Its k-mesh is 2×2 shifted for structures and 3×3 shifted for energies, which are extrapolated from a Gaussian smearing of 0.2 eV. Each energy had a search for lower electronic states. rev-vdW-DF2's also tested for a magnet, and the other methods have spin only where it found one. Wavenumbers are with the slab held still, so by the reduced mass the stretch of a bond to one of its atoms is too low, by up to about half where that atom is much the lighter. Reactants and products are each at their lowest found, and apart, from runs that aren't among those timed here. Atoms count as bonded within 1.22 times the sum of their covalent radii plus 0.1 Å, and hollows of different stacking aren't told apart.", "search": "The learned potential PET-MAD began 18 scans and 40 guesses with the bonds half made, and refined the lowest, which it also tried at 24 other places. Another learned potential climbed from 32 copies of the lowest tops. DFT tried 3 of the lowest paths, and a lower one may exist. Moves between sites and conformers are taken to be faster than the step. One calculator jumped between all these structures, which is the likely cause of any warning on its trajectory's energy.", "known_errors": ["Against 15 barriers of small molecules on Ru, Rh, Ir and NiAl, derived from measurements (three are those of functionals that match molecular beams, one of them RPBE), the mean absolute error was 0.41 eV (46% of the mean size) in rev-vdW-DF2, 0.50 (55%) in r²SCAN+rVV10, 0.35 (39%) in optB88-vdW and 0.16 (18%) in RPBE. On average rev-vdW-DF2 put the 7 from the gas 0.56 eV (77%) too low, the 5 splittings on the surface 0.29 eV (31%) too low and the 3 recombinations 0.28 eV (22%) too high. In rev-vdW-DF2, 29 differences between them of over 0.2 eV (0.87 on average) were 58% off, and 86% had the right sign. So rev-vdW-DF2 missed our pass mark (0.2 eV and 25%, with differences under 50% off and 85% right in sign). RPBE met it. Trends between faces are barely tested. No measured case had a halogen, a precursor or a large ligand, or was on Mo or a silicide.", "A random 162 steps were searched again on PET-MAD alone, about three times as hard and from another seed. In rev-vdW-DF2 its top was over 0.1 eV lower (about 14% of a typical barrier) in 24, and that much higher in 11. Only 10 of the lower ones were converged saddles that lead to the products, and those were at most 0.5 eV lower.", "As a test of the program alone, VASP made r²SCAN+rVV10 single points on the same structures for 1099 steps of smaller fragments without spin. Its barriers differed from our DFT code's by a mean 0.004 eV (0.6% of their mean size), and by at most 0.03."], "outcome": "The top is a saddle that was converged on DFT's forces, with a negative curvature along its mode. DFT relaxations from its two sides gave the structures before and after it. Those could stop at 0.05 eV/Å, so either may be a shelf and no true minimum.", "top_above_the_reactants_eV": {"rev-vdW-DF2": 0.72, "r²SCAN+rVV10": 0.85, "optB88-vdW": 0.68, "RPBE": 0.49, "range": "0.36 eV, 53% of their mean size (0.17 eV without RPBE)"}, "reaction_energy_eV": {"rev-vdW-DF2": 0.01, "r²SCAN+rVV10": 0.04, "optB88-vdW": -0.03, "RPBE": -0.25, "range": "0.29 eV, of values near zero (0.07 eV without RPBE)", "signs": "differ, but only by RPBE's"}, "rates": {"about": "By transition-state theory, at kT/h over the highest in free energy of the top and the two sides, with no tunnelling, diffusion or count of equivalent paths. Where two fragments meet, a constant is per site, and is to be multiplied by both coverages. The adsorbate's atoms vibrate harmonically on a rigid slab, with imaginary modes and those under 50 cm⁻¹ raised to that, which understates the entropy of what is loosely bound.", "°C": [200, 300, 400], "forward": {"rev-vdW-DF2_zero_point_change_to_the_top_eV": -0.17, "rev-vdW-DF2_prefactor_over_the_top_at_300_°C_per_s": "1.1e+13", "log10_rate_constant_per_s": {"rev-vdW-DF2": [7.1, 8.2, 9.0], "r²SCAN+rVV10": [5.7, 7.0, 8.0], "optB88-vdW": [7.5, 8.6, 9.3], "RPBE": [9.5, 10.2, 10.7], "range": [3.8, 3.2, 2.7], "range_without_RPBE": [1.8, 1.6, 1.3]}}, "backward": {"rev-vdW-DF2_zero_point_change_to_the_top_eV": -0.02, "rev-vdW-DF2_prefactor_over_the_top_at_300_°C_per_s": "6.3e+12", "log10_rate_constant_per_s": {"rev-vdW-DF2": [5.5, 6.8, 7.7], "r²SCAN+rVV10": [4.4, 5.9, 6.9], "optB88-vdW": [5.5, 6.8, 7.7], "RPBE": [5.2, 6.5, 7.5], "range": [1.1, 0.9, 0.8], "range_without_RPBE": [1.1, 0.9, 0.8]}}}, "in_rev-vdW-DF2": {"apart": {"CCHCHCHCCHCHC*": "C to 3 Pt (×2); C to 2 Pt; C to 1 Pt (×2)", "CCHCHCCCHCHC*": "C to 3 Pt (×2); C to 1 Pt (×2)", "H*": "H to 3 Pt"}, "along_the_path": {"before": {"eV_against_the_top_on_the_structures_mesh": -0.44, "parting_C7–H8_Å": 1.11, "bonded": "C to 3 Pt (×2); C to 1 Pt (×2)"}, "top": {"eV_against_the_top_on_the_structures_mesh": 0.0, "parting_C7–H8_Å": 1.5, "bonded": "C to 3 Pt (×2); C to 1 Pt (×2); H to 1 Pt"}, "after": {"eV_against_the_top_on_the_structures_mesh": -0.59, "parting_C7–H8_Å": 3.07, "bonded": "C to 3 Pt (×2); C to 1 Pt (×2); H to 1 Pt"}}, "at_the_top": {"bonds_to_the_slab_Å": {"C1–Pt(s)": [1.97, 2.0, 2.07], "C6–Pt(s)": [2.01], "C7–Pt(s)": [2.09], "H8–Pt(s)": [1.74], "C13–Pt(s)": [1.99, 2.01, 2.05]}, "own_bonds_Å": {"C1–C2": 1.43, "C2–C4": 1.38, "C4–C6": 1.41, "C6–C7": 1.39, "C7–C9": 1.45, "C9–C11": 1.36, "C11–C13": 1.44}, "bader_charge_e": -0.24, "bader_charges_e": {"C1": -0.22, "C2": 0.01, "C4": 0.02, "C6": -0.07, "C7": -0.11, "C9": 0.01, "C11": 0.01, "C13": -0.22}, "work_function_eV": {"clean": 5.95, "with_it": 4.79}, "d_band_centre_of_the_bonded_atoms_when_clean_eV": -2.18, "largest_move_of_a_slab_atom_Å": 0.19, "wavenumbers_cm-1": "958i 119 136 222 241 317 356 383 386 420 454 469 511 558 580 661 691 720 727 761 816 883 896 963 1075 1096 1115 1118 1128 1166 1313 1349 1415 1459 1478 3060 3070 3087 3097", "structure_Å": "C1 0.00 0.00 1.22; C2 0.07 -0.18 2.64; H3 0.41 0.63 3.29; C4 -0.27 -1.44 3.08; H5 -0.23 -1.74 4.13; C6 -0.64 -2.36 2.06; C7 -0.83 -3.74 2.06; H8 -2.25 -3.77 1.60; C9 -0.38 -4.66 3.09; H10 -0.58 -4.47 4.14; C11 0.36 -5.73 2.66; H12 0.80 -6.46 3.34; C13 0.57 -5.84 1.24; Pt(s) 1.65 0.05 0.09; Pt(s) -0.73 -1.64 0.19; Pt(s) -1.06 1.24 0.12; Pt(s) -0.41 -4.42 0.14; Pt(s) -3.02 -3.37 0.09; Pt(s) -0.07 -7.33 0.10; Pt(s) 2.25 -5.59 0.16"}}, "run_times": ["a search for a fragment's poses with the learned potential PET-MAD (89 atoms): 1,067 s on 16 vCPUs (AMD EPYC).", "a search for a step's saddles with the learned potential PET-MAD (89 atoms): 609 s on 16 vCPUs (AMD EPYC).", "rev-vdW-DF2 search for a saddle and its ends in our DFT code, with the learned potential PET-MAD choosing the steps (89 atoms): 1,132 s on 16 vCPUs (Intel Xeon).", "rev-vdW-DF2 relaxation of a slab in our DFT code (76 atoms): 85 s on 16 vCPUs (Intel Xeon).", "rev-vdW-DF2 single point on a slab in our DFT code, with a search for lower electronic states, 3 runs (76 to 89 atoms): 26 to 546 s each on 16 vCPUs (AMD EPYC, Intel Xeon).", "r²SCAN+rVV10 single point on a slab in our DFT code, with a search for lower electronic states, 2 runs (76 to 89 atoms): 201 to 455 s each on 16 vCPUs (AMD EPYC).", "optB88-vdW single point on a slab in our DFT code, with a search for lower electronic states, 2 runs (76 to 89 atoms): 106 to 271 s each on 16 vCPUs (AMD EPYC, Intel Xeon).", "RPBE single point on a slab in our DFT code, with a search for lower electronic states, 2 runs (76 to 89 atoms): 88 to 94 s each on 16 vCPUs (Intel Xeon).", "searches for saddles and their ends with a learned potential, and not DFT (89 atoms): 16 s on one shared H100.", "rev-vdW-DF2 force constants of an adsorbate by finite differences in our DFT code, 3 runs (89 atoms): 607 to 1,126 s each on 16 vCPUs (AMD EPYC, Intel Xeon)."]}